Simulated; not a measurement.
{"formula": "C16H16Cl2N2O3", "space_group": "P-1", "property": "electric field gradients and quadrupole couplings", "method": {"name": "r²SCAN+rVV10", "program": "dft", "known_error": "In our tests on 74 crystals, 83 quadrupole couplings of various elements lay typically 10% from the measured ones, and within 25% four times in five, though small ones can be far off."}, "notes": ["The gradients are for atoms at rest. Vzz is the tensor's principal value of largest size. A coupling is the size of eQVzz/h, for the isotope's tabulated quadrupole moment Q (Stone, IAEA, INDC(NDS)-0833, 2021). A site's number counts its element's sites in the structure's order.", "Our tests had no ²H, and no ¹⁴N in a molecule. Where water or a CH₃, NH₃ or NH₄ group turns, a measured coupling is an average, and can be far smaller.", "The remaining notes are on the crystal's structure and ground state.", "In a crystal of molecules, the gap in r²SCAN+rVV10 was typically 35 to 45% narrower than by G₀W₀ in our tests."], "caution": "Some of these results are doubtful; see the notes after them.", "values": {"sites": {"C1": {"Vzz_1e21_V_per_m2": 2.27, "asymmetry": 0.4}, "C2": {"Vzz_1e21_V_per_m2": -3.31, "asymmetry": 0.82}, "C3": {"Vzz_1e21_V_per_m2": 2.15, "asymmetry": 0.33}, "C4": {"Vzz_1e21_V_per_m2": -3.72, "asymmetry": 0.07}, "C5": {"Vzz_1e21_V_per_m2": 2.05, "asymmetry": 0.3}, "C6": {"Vzz_1e21_V_per_m2": 1.49, "asymmetry": 0.89}, "C7": {"Vzz_1e21_V_per_m2": 3.28, "asymmetry": 0.04}, "C8": {"Vzz_1e21_V_per_m2": 2.09, "asymmetry": 0.37}, "C9": {"Vzz_1e21_V_per_m2": 1.91, "asymmetry": 0.23}, "C10": {"Vzz_1e21_V_per_m2": 3.26, "asymmetry": 0.68}, "C11": {"Vzz_1e21_V_per_m2": 3.3, "asymmetry": 0.1}, "C12": {"Vzz_1e21_V_per_m2": -3.55, "asymmetry": 0.69}, "C13": {"Vzz_1e21_V_per_m2": 3.08, "asymmetry": 0.25}, "C14": {"Vzz_1e21_V_per_m2": 4.48, "asymmetry": 0.08}, "C15": {"Vzz_1e21_V_per_m2": 2.84, "asymmetry": 0.35}, "C16": {"Vzz_1e21_V_per_m2": 3.79, "asymmetry": 0.04}, "H1": {"Vzz_1e21_V_per_m2": 2.85, "asymmetry": 0.08, "isotope": "2H", "quadrupole_coupling_size_MHz": 0.197, "highest_NQR_line_MHz": 0.152}, "H2": {"Vzz_1e21_V_per_m2": 2.65, "asymmetry": 0.24, "isotope": "2H", "quadrupole_coupling_size_MHz": 0.183, "highest_NQR_line_MHz": 0.148}, "H3": {"Vzz_1e21_V_per_m2": 2.7, "asymmetry": 0.09, "isotope": "2H", "quadrupole_coupling_size_MHz": 0.187, "highest_NQR_line_MHz": 0.144}, "H4": {"Vzz_1e21_V_per_m2": 2.81, "asymmetry": 0.09, "isotope": "2H", "quadrupole_coupling_size_MHz": 0.194, "highest_NQR_line_MHz": 0.15}, "H5": {"Vzz_1e21_V_per_m2": 2.91, "asymmetry": 0.07, "isotope": "2H", "quadrupole_coupling_size_MHz": 0.201, "highest_NQR_line_MHz": 0.154}, "H6": {"Vzz_1e21_V_per_m2": 2.95, "asymmetry": 0.09, "isotope": "2H", "quadrupole_coupling_size_MHz": 0.204, "highest_NQR_line_MHz": 0.158}, "H7": {"Vzz_1e21_V_per_m2": 2.67, "asymmetry": 0.08, "isotope": "2H", "quadrupole_coupling_size_MHz": 0.185, "highest_NQR_line_MHz": 0.142}, "H8": {"Vzz_1e21_V_per_m2": 2.8, "asymmetry": 0.08, "isotope": "2H", "quadrupole_coupling_size_MHz": 0.194, "highest_NQR_line_MHz": 0.149}, "H9": {"Vzz_1e21_V_per_m2": 2.77, "asymmetry": 0.05, "isotope": "2H", "quadrupole_coupling_size_MHz": 0.192, "highest_NQR_line_MHz": 0.146}, "H10": {"Vzz_1e21_V_per_m2": 2.71, "asymmetry": 0.09, "isotope": "2H", "quadrupole_coupling_size_MHz": 0.187, "highest_NQR_line_MHz": 0.145}, "H11": {"Vzz_1e21_V_per_m2": 2.86, "asymmetry": 0.04, "isotope": "2H", "quadrupole_coupling_size_MHz": 0.197, "highest_NQR_line_MHz": 0.15}, "H12": {"Vzz_1e21_V_per_m2": 2.7, "asymmetry": 0.08, "isotope": "2H", "quadrupole_coupling_size_MHz": 0.187, "highest_NQR_line_MHz": 0.144}, "H13": {"Vzz_1e21_V_per_m2": 2.79, "asymmetry": 0.07, "isotope": "2H", "quadrupole_coupling_size_MHz": 0.193, "highest_NQR_line_MHz": 0.148}, "H14": {"Vzz_1e21_V_per_m2": 2.7, "asymmetry": 0.09, "isotope": "2H", "quadrupole_coupling_size_MHz": 0.187, "highest_NQR_line_MHz": 0.144}, "H15": {"Vzz_1e21_V_per_m2": 3.18, "asymmetry": 0.18, "isotope": "2H", "quadrupole_coupling_size_MHz": 0.22, "highest_NQR_line_MHz": 0.175}, "H16": {"Vzz_1e21_V_per_m2": 2.72, "asymmetry": 0.09, "isotope": "2H", "quadrupole_coupling_size_MHz": 0.188, "highest_NQR_line_MHz": 0.145}, "O1": {"Vzz_1e21_V_per_m2": 17.1, "asymmetry": 0.63, "isotope": "17O", "quadrupole_coupling_size_MHz": 10.6, "highest_NQR_line_MHz": 2.98}, "O2": {"Vzz_1e21_V_per_m2": -14.3, "asymmetry": 0.39, "isotope": "17O", "quadrupole_coupling_size_MHz": 8.83, "highest_NQR_line_MHz": 2.58}, "O3": {"Vzz_1e21_V_per_m2": -16.2, "asymmetry": 0.95, "isotope": "17O", "quadrupole_coupling_size_MHz": 10.0, "highest_NQR_line_MHz": 2.67}, "N1": {"Vzz_1e21_V_per_m2": -7.9, "asymmetry": 0.75, "isotope": "14N", "quadrupole_coupling_size_MHz": 3.9, "highest_NQR_line_MHz": 3.66}, "N2": {"Vzz_1e21_V_per_m2": -11.3, "asymmetry": 0.24, "isotope": "14N", "quadrupole_coupling_size_MHz": 5.57, "highest_NQR_line_MHz": 4.52}, "Cl1": {"Vzz_1e21_V_per_m2": 35.4, "asymmetry": 0.11, "Vzz_axis": "towards a neighbouring C", "isotope": "35Cl", "quadrupole_coupling_size_MHz": 69.9, "highest_NQR_line_MHz": 35.0}, "Cl2": {"Vzz_1e21_V_per_m2": 34.5, "asymmetry": 0.13, "Vzz_axis": "towards a neighbouring C", "isotope": "35Cl", "quadrupole_coupling_size_MHz": 68.2, "highest_NQR_line_MHz": 34.2}}}, "structure": {"cell": {"a": 6.638, "b": 8.614, "c": 14.325, "alpha": 72.71, "beta": 81.44, "gamma": 82.29}, "sites": [["C", "2i", 0.0127, 0.1856, 0.3798], ["C", "2i", 0.0352, 0.1709, 0.2064], ["C", "2i", 0.04, 0.8726, 0.8668], ["C", "2i", 0.0563, 0.3749, 0.8394], ["C", "2i", 0.067, 0.8559, 0.698], ["C", "2i", 0.0769, 0.7144, 0.3121], ["C", "2i", 0.1125, 0.3474, 0.6751], ["C", "2i", 0.1331, 0.6881, 0.1466], ["C", "2i", 0.1801, 0.3911, 0.75], ["C", "2i", 0.1614, 0.7586, 0.3893], ["C", "2i", 0.1982, 0.732, 0.2212], ["C", "2i", 0.2213, 0.9462, 0.843], ["C", "2i", 0.251, 0.9295, 0.6784], ["C", "2i", 0.2988, 0.4773, 0.9063], ["C", "2i", 0.3283, 0.9756, 0.7493], ["C", "2i", 0.4428, 0.3726, 0.4064], ["H", "2i", 0.0411, 0.1515, 0.0598], ["H", "2i", 0.1246, 0.2354, 0.5243], ["H", "2i", 0.1746, 0.203, 0.3717], ["H", "2i", 0.2121, 0.3613, 0.6064], ["H", "2i", 0.2249, 0.7031, 0.0759], ["H", "2i", 0.3289, 0.4358, 0.7384], ["H", "2i", 0.3132, 0.5865, 0.8435], ["H", "2i", 0.3032, 0.5083, 0.9741], ["H", "2i", 0.3306, 0.9528, 0.6045], ["H", "2i", 0.301, 0.4269, 0.3748], ["H", "2i", 0.3443, 0.7816, 0.2106], ["H", "2i", 0.4234, 0.3839, 0.8977], ["H", "2i", 0.467, 0.0366, 0.7314], ["H", "2i", 0.4475, 0.6632, 0.6503], ["H", "2i", 0.5106, 0.2113, 0.5288], ["H", "2i", 0.5046, 0.4655, 0.4291], ["O", "2i", 0.1055, 0.4161, 0.9164], ["O", "2i", 0.3433, 0.7845, 0.3802], ["O", "2i", 0.3981, 0.2348, 0.4874], ["N", "2i", 0.0316, 0.7674, 0.4715], ["N", "2i", 0.1103, 0.8025, 0.5438], ["Cl", "2i", 0.2617, 0.2644, 0.1752], ["Cl", "2i", 0.3187, 1.0038, 0.9324]], "relaxed_in": "r²SCAN+rVV10", "starting_structure": "a measured one from the Crystallography Open Database"}, "ground_state": {"method": "r²SCAN+rVV10", "program": "dft", "energy_above_hull_meV_per_atom": 301, "magnetic_order": "none"}, "notes_on_the_results": {"notes": ["By Löwdin's projections, Cl1's p orbital along the axis of Vzz holds 1.28 electrons, and the two across it 1.93 each on average; Cl2's p orbital along the axis of Vzz holds 1.28 electrons, and the two across it 1.93 each on average. These counts move charge from anions to cations, so they compare only between sites with like neighbours, and to about 0.03 electron. In our tests such counts followed large changes of a gradient, but not always those of about 10%.", "Where the asymmetry is near 1, Vzz's sign and axis say little.", "The remaining notes are on the crystal's structure and ground state.", "Its volume ends 8% smaller than in the measured structure from which it began. The calculation leaves out thermal and zero-point expansion."]}, "run_times": {"this_property": ["r²SCAN+rVV10 single point with electric field gradients (78 atoms, 64 k-points): 34 s on 16 vCPUs (AMD EPYC).", "r²SCAN+rVV10 single point (78 atoms, 64 k-points): 43 s on 16 vCPUs (AMD EPYC).", "Together these used 21 vCPU-minutes."]}}